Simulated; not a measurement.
{"formula": "KYP2O7", "space_group": "P2_1/c", "property": "lattice thermal conductivity", "of": {"temperature_K": 300}, "method": {"name": "the phonons' Boltzmann equation with three-phonon, four-phonon and isotope scattering, and wave-like tunnelling between branches, on forces from r²SCAN", "program": "The DFT code, phono3py 4.13 and FourPhonon 1.3, with our own scripts for the force constants", "known_error": "In our tests near 300 K, some in PBEsol, crystals that were too anharmonic for this method or had imaginary modes came out at 0.3 to 4 times the measured value."}, "notes": ["The crystal is taken as perfectly ordered, and any mixing of its elements on one kind of site, as in a solid solution, would usually lower the conductivity, and greatly if their masses differ widely.", "An element's sites are numbered in the order in which the structure lists them.", "Wavevectors q are in the reciprocal axes of the conventional cell.", "The remaining notes are on the crystal's structure and ground state.", "The gap in r²SCAN is typically 20 to 30% too narrow, by our tests."], "caution": "Some of these results are doubtful; see the notes after them.", "values": {"conductivity_W_per_m_K": null}, "structure": {"cell": {"a": 7.596, "b": 10.992, "c": 8.632, "beta": 107.6}, "sites": [["K", "4e", 0.1715, 0.1799, 0.0739], ["Y", "4e", 0.231, 0.5933, 0.2502], ["P", "4e", 0.1278, 0.6052, 0.8088], ["P", "4e", 0.4448, 0.6455, 0.6937], ["O", "4e", 0.0128, 0.5042, 0.7052], ["O", "4e", 0.0676, 0.7302, 0.7348], ["O", "4e", 0.128, 0.5982, 0.983], ["O", "4e", 0.334, 0.6152, 0.5205], ["O", "4e", 0.3376, 0.582, 0.8093], ["O", "4e", 0.365, 0.0876, 0.7553], ["O", "4e", 0.4584, 0.7196, 0.2341]], "relaxed_in": "r²SCAN", "starting_structure": "a calculated one from the Materials Project"}, "ground_state": {"method": "r²SCAN", "program": "dft", "energy_above_hull_meV_per_atom": 10, "magnetic_order": "none"}, "notes_on_the_results": {"notes": ["The conductivity isn't settled, since the calculation gives its phonons a mean width of 8.7% of their frequencies, which is too wide for the method, whose limit is 8%. That width may be the method's error, since the crystal has stiff bonds, with phonons up to 1231 cm⁻¹, and where such bonds swing, as in a molecular ion, this method can overstate four-phonon scattering. Without four-phonon scattering, whose calculated rates are unsure once they are so high, the mean width would be 4.6%. The fitted force constants give no imaginary phonon.", "The solution itself came to 0.78 W/(m K), as a mean over directions. That and the figures below may be far off, and count as no values. In our tests, crystals that were too anharmonic mostly came out at 0.4 to 0.9 times their measured conductivities, but CuI at 4 times. The force constants were fitted to the forces in 70 randomly displaced supercells, with Born charges found by perturbation theory with r²SCAN.", "By direction, the solution came to 0.68 W/(m K) along a, 0.80 along b and 0.87 along c, and its principal values are 0.66, 0.80 and 0.87. The lowest lies 2° from the normal to b and c.", "The heat capacity is 1.80 MJ/(m³ K). In displacements as large as classical thermal motion's, the cubic forces are 13% of the harmonic ones. The strongest bonds set that figure, which says little of a loosely held atom. Over all the modes, most of which carry little heat, the phonons' widths are on average 8.7% of their frequencies, and would be 4.6% without four-phonon scattering. Four-phonon collisions make 33% of the scattering of those that carry the heat.", "Half of the heat is carried by phonons below 57 cm⁻¹, and nine tenths below 375, in a spectrum that reaches 1231 and whose widest gap runs from 753 to 909. Half is carried by free paths of over 1.2 nm, in modes that hold 2.4% of the heat capacity. Half is carried by phonons that are faster than 1.8 km/s, and half by those that live longer than 0.82 ps. These medians follow whichever modes still carry the heat, so more scattering can raise them.", "By frequency, in steps of 100 cm⁻¹ from zero, the shares of the heat are 62, 16, 10, 3, 1 and 5%, with 3% above 600. By branch, counted from the lowest at each wavevector, the first 6 carry 15, 16, 14, 3, 2 and 1%, and the other 126 together 49%.", "These are the 8 modes with the largest shares of the heat on this mesh of 125 wavevectors, each with its number of equivalent wavevectors, its frequency, speed and lifetime, and their joint share: branch 2 at q = (0, 1/5, 0), ×2, 25 cm⁻¹, 3.8 km/s, 9.1 ps, 5.8%; branch 2 at q = (0, 1/5, 1/5), ×4, 33 cm⁻¹, 3.5 km/s, 2.3 ps, 3.0%; branch 3 at q = (0, 1/5, 0), ×2, 31 cm⁻¹, 4.5 km/s, 2.9 ps, 2.6%; branch 1 at q = (1/5, 0, 0), ×2, 17 cm⁻¹, 2.0 km/s, 8.4 ps, 2.5%; branch 1 at q = (0, 1/5, 0), ×2, 13 cm⁻¹, 2.2 km/s, 11 ps, 2.4%; branch 2 at q = (0, 0, 1/5), ×2, 17 cm⁻¹, 2.5 km/s, 4.7 ps, 1.8%; branch 3 at q = (1/5, 0, 0), ×2, 37 cm⁻¹, 3.8 km/s, 1.6 ps, 1.7%; branch 1 at q = (1/5, 1/5, −1/5), ×4, 26 cm⁻¹, 2.1 km/s, 3.5 ps, 1.7%. The modes nearest Γ also stand for the longer waves that the mesh misses, so their shares, and those of the lowest frequencies, depend on the mesh. The four-phonon rates are sampled at random, so the lifetime and share of a mode that is scattered mostly that way can be far off.", "It would be 27% higher without four-phonon scattering, the same with one isotope of each element, and the same by relaxation times, which treat every collision as resisting the flow. Tunnelling between modes gives 63% of it, or 0.49 W/(m K), which is left out of the shares of the heat above. Our own correction for the longest sound waves, which phono3py's mesh samples poorly, gives 4% of the conductivity. In grains of 100 nm, whose walls scatter every phonon, it is 0.76 W/(m K), or 97% as much. That includes 0.49 W/(m K) of tunnelling, which was calculated again with the walls' scattering added to the modes' widths. Of the heat in those grains, tunnelling aside, half is carried below 66 cm⁻¹ and nine tenths below 382, and the lowest three branches carry 43%. With tunnelling, the conductivity within such a grain is 0.67 W/(m K) along a, 0.77 along b and 0.86 along c. Tunnelling isn't calculated again for the mean values without four-phonon scattering and with one isotope of each element, but is held at 0.49 W/(m K).", "By the fitted force constants, the lowest optical mode at Γ is 45 cm⁻¹, with 62% of its kinetic energy on O (21% on O3 and 14% on O6), 19% on P (12% on P1) and 13% on K; and the lowest mode of the waves that double the cell, at q = (0, 0, 1/2), is 27 cm⁻¹, with 47% of its kinetic energy on O (13% on O3), 23% on Y, 17% on P (10% on P1) and 13% on K. Under 40 cm⁻¹ the fit can be off by tens of cm⁻¹, and can hide a weak instability. A mode can be low because its atoms are heavy, so these shares needn't show which atom is held most loosely.", "At 300 K its phonons are strongly damped. Heat then also shifts their frequencies, which is left out, and can change the value by a third or more. The widths and the four-phonon share may be too high, and the conductivity too low, since the crystal has stiff bonds, with phonons up to 1231 cm⁻¹, and where such bonds swing, as in a molecular ion, this method can overstate four-phonon scattering.", "A separate calculation of its harmonic spectrum, by frozen waves, found no imaginary mode at its own wavevectors."]}, "run_times": {"this_property": ["Drawing of randomly displaced supercells: 5 s on 4 vCPUs (AMD EPYC).", "r²SCAN single point, 74 runs: from 7 s (176 atoms, 1 k-point) to 1.8 min (220 atoms, 4 k-points) on 16 vCPUs, summing to 41 min.", "r²SCAN DFPT permittivity and Born charges with their ground state (44 atoms, 20 k-points, further k-points of its own for the field's response): 60 s on 16 vCPUs (Intel Xeon).", "phono3py and FourPhonon, phonon Boltzmann transport with three-phonon scattering and randomly sampled four-phonon processes, after a fit of force constants to given forces (44 atoms, 125 three-phonon q-points): 20 min on 16 vCPUs (AMD EPYC).", "Together these used 17 vCPU-hours."]}}